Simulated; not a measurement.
{"formula": "YbRhO3", "space_group": "Cmcm", "property": "electric field gradients and quadrupole couplings", "method": {"name": "r²SCAN", "program": "dft", "known_error": "In our tests on 74 crystals, none a known magnet or with a U, 83 quadrupole couplings lay typically 10% from the measured ones, but small ones can be far off, and in four salts with nearly degenerate d orbitals Fe's Mössbauer splittings were mostly 1.6 to 3 times too large."}, "notes": ["The gradients are for atoms at rest. Vzz is the tensor's principal value of largest size. A coupling is the size of eQVzz/h, for the isotope's tabulated quadrupole moment Q (Stone, IAEA, INDC(NDS)-0833, 2021). A site's number counts its element's sites in the structure's order.", "Spin–orbit coupling is left out, which can move the gradients at and beside Yb. In our tests it moved some heavy elements' by next to nothing, and Bi's in Bi₂Se₃ by over half.", "The gradients are those of the magnetic state, whose order, uneven filling of the orbitals or slight distortion can give a site a gradient or an asymmetry that the structure's symmetry forbids. Where it makes a site's atoms differ, the largest is given. An NQR line leaves out the hyperfine field of that order, which would split it.", "The remaining notes are on the crystal's structure and ground state.", "r²SCAN binds trivalent Yb too weakly, by about 0.6 eV for each Yb atom beyond its usual error, and divalent YbCl₂ by 0.4, in our tests against measurement. It also puts Yb's filled 4f levels too high, which narrows the gap of a compound of divalent Yb or closes it.", "r²SCAN can give a metal moments that are too large, or that the real one lacks, and can choose the wrong order."], "caution": "Some of these results are doubtful; see the notes after them.", "structure": {"cell": {"a": 3.166, "b": 9.566, "c": 7.209}, "sites": [["Yb", "4c", 0, 0.2492, 0.25], ["Rh", "4a", 0, 0, 0], ["O", "4c", 0, 0.9088, 0.25], ["O", "8f", 0, 0.3646, 0.5515]], "relaxed_in": "r²SCAN", "starting_structure": "a calculated one from the Open Quantum Materials Database"}, "values": {"sites": {"Yb": {"Vzz_1e21_V_per_m2": null}, "Rh": {"Vzz_1e21_V_per_m2": -8.79, "asymmetry": 0.25}, "O1": {"Vzz_1e21_V_per_m2": -7.86, "asymmetry": 0.94, "Vzz_axis": "along a", "isotope": "17O", "quadrupole_coupling_size_MHz": 4.87, "highest_NQR_line_MHz": 1.3}, "O2": {"Vzz_1e21_V_per_m2": -9.26, "asymmetry": 0.47, "Vzz_axis": "at 89° to its shortest bond (to Rh)", "isotope": "17O", "quadrupole_coupling_size_MHz": 5.73, "highest_NQR_line_MHz": 1.65}}}, "ground_state": {"method": "r²SCAN", "program": "dft", "energy_above_hull_meV_per_atom": 23, "magnetic_order": "antiferromagnetic", "kind_of_order_is_decided_in_this_method": false}, "notes_on_the_results": {"notes": ["In 10²¹ V/m², Vzz comes out as −4.39 (asymmetry 0.42) at Yb. That isn't given as a value, since the f shell may be partly filled, and this calculation can't be relied on for which of its orbitals are filled.", "By Löwdin's projections, O1's p orbital along the axis of Vzz holds 1.75 electrons, and the two across it 1.58 each on average; O2's p orbital along the axis of Vzz holds 1.78 electrons, and the two across it 1.57 each on average. These counts move charge from anions to cations, so they compare only between sites with like neighbours, and to about 0.03 electron. In our tests such counts followed large changes of a gradient, but not always those of about 10%.", "At Rh, a coarser mesh of k-points may change the gradient by up to a quarter, or by 0.04 × 10²¹ V/m² where it is small.", "Where the asymmetry is near 1, Vzz's sign and axis say little.", "The remaining notes are on the crystal's structure and ground state.", "The crystal lies 23 meV per atom above another structure of this formula, one built by analogy with a form of TmRhO₃, in space group Pnma.", "The magnetic order is undecided, since the states that were compared may fill their orbitals differently.", "With an open 4f shell on Yb, the crystal may really have a gap: in our tests r²SCAN left none in NaYbS₂, to which HSE06 gave 2.2 eV."]}, "run_times": {"this_property": ["r²SCAN single point with electric field gradients, 2 runs (20 atoms, spin-polarised): 88 s (440 k-points) and 3.2 min (900 k-points) on 16 vCPUs (Intel Xeon).", "r²SCAN single point (20 atoms, 432 k-points, spin-polarised): 2.3 min on 16 vCPUs (Intel Xeon).", "Together these used 1.9 vCPU-hours."]}}